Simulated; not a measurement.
{"formula": "CsKPtS2", "space_group": "Imm2", "property": "spin–orbit splittings at the band edges", "method": {"name": "r²SCAN with spin–orbit coupling", "program": "dft", "known_error": "In our tests on 11 semiconductors with no atom heavier than tellurium, r²SCAN's split-off energies were typically 5% under the measured ones (in Carrier and Wei, arXiv:cond-mat/0403409), while its gaps are usually too narrow, and its spin splittings have had only one test against measurement (Sakano et al., arXiv:1205.3005)."}, "notes": ["The bands, and so the gap, were made self-consistent with spin–orbit coupling, with no atom moved.", "Coordinates of k are in the reciprocal axes of the conventional cell.", "The remaining notes are on the crystal's structure and ground state.", "The gap in r²SCAN+rVV10 is typically 20 to 30% too narrow, by our tests."], "values": {"r²SCAN_gap_without_the_coupling_eV": 1.5, "r²SCAN_gap_with_the_coupling_eV": 1.49, "valence_top_at": "Γ", "conduction_bottom_at": "near k = (0.27, 0.52, 0)", "valence_spin_splitting_meV": 0, "valence_spin_splitting_coefficient_α_eV_Å": 0.08, "conduction_spin_splitting_meV": 13}, "structure": {"cell": {"a": 3.653, "b": 7.338, "c": 9.874}, "sites": [["Cs", "2a", 0, 0, 0], ["K", "2a", 0, 0, 0.3849], ["Pt", "2b", 0, 0.5, 0.1866], ["S", "4d", 0, 0.2074, 0.6873]], "relaxed_in": "r²SCAN+rVV10", "starting_structure": "a calculated one from the Open Quantum Materials Database"}, "ground_state": {"method": "r²SCAN+rVV10", "program": "dft", "energy_above_hull_meV_per_atom": 31, "magnetic_order": "none"}, "notes_on_the_results": {"notes": ["Without the coupling, neither edge is a threefold level that lies clear of the other bands, so no split-off energy is given.", "Spins at the valence edge: the band's two branches lie within 1 meV of each other. Near Γ they part by 2αk, with a linear coefficient α of 0.08 eV Å across [0 0 1] and next to nothing along it. The spins circle round the point at right angles to k, in Rashba's pattern. Their component along any one axis makes up at most 53% of their squared length, with each direction of k weighted by its splitting squared. Rashba's pattern makes up 100% of the spins' squared length, with the same weights.", "Spins at the conduction edge: the band's two branches lie 13 meV apart. The edge is a valley away from the k-points at which time reversal makes them meet, so it has no linear coefficient. Of such points the band comes nearest to the edge at the zone-boundary point k = (0.5, 0.5, 0), 322 meV higher, near which its branches part by 2αk, with α of 0.10 eV Å roughly along [3 −1 0], under 0.05 along [1 1 0], and next to nothing at right angles to both."]}, "run_times": {"this_property": ["r²SCAN single point, 2 runs (5 atoms): 10 s (81 k-points) and 12 s (288 k-points) on 4 vCPUs (Intel Xeon).", "r²SCAN single point with band energies, 3 runs (5 atoms, 81 k-points): from 11 s (bands at 15 k-points) to 23 s (bands at 102 k-points) on 4 vCPUs (Intel Xeon), summing to 48 s.", "r²SCAN+SOC single point with band energies (5 atoms, 81 k-points, with a search for the band edges over many further k-points): 9 s on 16 vCPUs (AMD EPYC).", "Together these used 7.1 vCPU-minutes."]}}